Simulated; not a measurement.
{"formula": "Co3Zn22", "space_group": "C2/m", "property": "relaxed structure and formation energy", "method": {"name": "r²SCAN", "program": "dft", "known_error": "On magnetic metals in our tests, it missed measured formation enthalpies by 0.08 eV per atom and volumes by 2% on average. Its competing phases and elements may have used any of our builds. Put on one zero, their energies agreed within 0.13 meV per atom in nine of ten, but about one magnetic run in fifty ended in another state."}, "notes": ["A learned potential took the relaxation's first steps, and DFT finished it. No distortion of lower symmetry was looked for, except any that an order of spins or orbitals brings, so the crystal may be unstable against one.", "The hull is built from a list of measured and predicted phases of these elements, in the same method. Most of those were relaxed by a learned potential and then loosely by DFT, which in a few left the potential's cell as it was.", "In our tests the cohesive energies of 22 transition metals missed by 0.4 eV per atom on average, and a compound carries its elements' errors in proportion.", "The states at the Fermi level are averaged over about 0.1 eV.", "A label such as Co1 counts that element's sites, in the structure's order.", "The formation energy is relative to ferromagnetic fcc Co (lower in r²SCAN than its usual form) and hcp Zn.", "Our list of phases has no other structure of this formula, so none was compared.", "r²SCAN puts the magnetic metals Cr, Fe and Co too low in energy beside many of their compounds, so one that has been made can seem unstable, most of all where that element is among its competing phases. In our tests, the formation energies of CoSb, Co₂P, Zr₂Co, HfCo₂, FeGe, FeSi and Cr₃Si lay about 0.1 to 0.2 eV per atom above measured ones, but those of Pt's alloys with Cr or Fe (CrPt₃, FePt, FePt₃ and Fe₃Pt) lay about as far below."], "caution": "Some of these results are doubtful; see the notes after them.", "values": {"formation_energy_eV_per_atom": -0.057, "energy_above_hull_meV_per_atom": 3, "cohesive_energy_eV_per_atom": 1.92, "band_gap_eV": 0.0, "states_at_fermi_level_per_eV_per_atom": 0.35, "unenhanced_sommerfeld_coefficient_mJ_per_K2_per_mol_of_atoms": 0.82, "density_g_per_cm3": 7.88, "volume_Å3_per_atom": 13.61, "magnetic_order": "antiferromagnetic", "kind_of_order_is_decided_in_this_method": true, "net_moment_μB_per_formula_unit": 0.0, "dimensions_of_bonding": 3, "is_polar": false, "nearest_neighbours_Å": {"Co–Zn": 2.46, "Zn–Zn": 2.52}, "neighbours": {"Co1": "12 Zn at 2.49 to 2.57 Å [icosahedron]", "Co2": "11 Zn at 2.46 to 2.59 Å", "Zn1": "9 Zn at 2.56 to 2.70 Å and 2 Co at 2.59 Å", "Zn2 and Zn5": "12 Zn at 2.52 to 3.16 Å and 1 Co at 2.52 to 2.56 Å", "Zn3 and Zn6": "2 Co at 2.46 to 2.57 Å and 10 Zn at 2.56 to 3.09 Å", "Zn4": "9 Zn at 2.53 to 2.72 Å and 1 Co at 2.57 Å", "Zn7": "1 Co at 2.54 Å and 11 Zn at 2.54 to 2.97 Å", "Zn8": "2 Co at 2.51 and 2.53 Å and 12 Zn at 2.55 to 3.25 Å"}, "lowest_mixture_of_other_formulas": [{"formula": "Co7Zn53", "space_group": "P2", "share_of_atoms": 0.91, "formation_energy_eV_per_atom": -0.059, "structure_is_from": "the Materials Project"}, {"formula": "Co2Zn11", "space_group": "I-43m", "share_of_atoms": 0.09, "formation_energy_eV_per_atom": -0.065, "structure_is_from": "the Materials Project"}], "energy_above_that_mixture_meV_per_atom": 3}, "structure": {"cell": {"a": 13.124, "b": 7.349, "c": 7.546, "beta": 110.76}, "sites": [["Co", "2a", 0, 0, 0], ["Co", "4i", 0.3428, 0, 0.5553], ["Zn", "4h", 0, 0.3254, 0.5], ["Zn", "4i", 0.0223, 0, 0.6764], ["Zn", "4i", 0.1706, 0, 0.2836], ["Zn", "4i", 0.3123, 0, 0.8738], ["Zn", "4i", 0.3528, 0, 0.2275], ["Zn", "8j", 0.0454, 0.2987, 0.1899], ["Zn", "8j", 0.1558, 0.1808, 0.9624], ["Zn", "8j", 0.1918, 0.1911, 0.596]], "relaxed_in": "r²SCAN", "before_relaxation": {"source": "a guess, made by putting other elements into another crystal's structure, and relaxing or resizing it with learned potentials", "space_group": "C2/m", "cell": {"a": 13.162, "b": 7.36, "c": 7.545, "beta": 110.87}, "sites": [["Co", "2a", 0, 0, 0], ["Co", "4i", 0.3433, 0, 0.5555], ["Zn", "4h", 0, 0.3253, 0.5], ["Zn", "4i", 0.0227, 0, 0.6757], ["Zn", "4i", 0.1713, 0, 0.2831], ["Zn", "4i", 0.3126, 0, 0.874], ["Zn", "4i", 0.3538, 0, 0.2278], ["Zn", "8j", 0.0465, 0.2975, 0.1906], ["Zn", "8j", 0.1555, 0.1814, 0.9604], ["Zn", "8j", 0.1922, 0.192, 0.5964]]}}, "notes_on_the_results": {"notes": ["The relaxed crystal is itself among the listed phases, one built by analogy with a form of Ni₃Zn₂₂.", "Only some starts reach its moments, and DFT often gives such a metal moments that the real one lacks, so this one's may not be real."]}, "run_times": {"relaxation_and_ground_state": ["The learned potential PET-OMat, first guess at the structure, which DFT may not use (25 atoms): 10 s on 4 vCPUs (AMD EPYC).", "r²SCAN single point, 2 runs (25 atoms, 3×3×3 k-mesh, spin-polarised): 25 to 32 s each on 4 vCPUs (AMD EPYC).", "r²SCAN single point, 13 runs: from 7 s (25 atoms, 120 k-points, light settings) to 86 s (25 atoms, 100 k-points, spin-polarised, light settings) on 16 vCPUs, summing to 7.0 min.", "r²SCAN relaxation, 5 runs (25 atoms): from 43 s (280 k-points, 4 steps) to 1.7 min (120 k-points, spin-polarised, 6 steps) on 16 vCPUs (AMD EPYC), summing to 5.0 min.", "r²SCAN single point (25 atoms, 280 k-points, spin-polarised): 7.5 min on 16 vCPUs (AMD EPYC).", "r²SCAN relaxation (25 atoms, 280 k-points, spin-polarised, 4 steps): 24 min on 16 vCPUs (AMD EPYC).", "r²SCAN single point with band energies (25 atoms, 280 k-points, bands at 220 k-points, spin-polarised): 11 min on 16 vCPUs (AMD EPYC).", "Together these used 14 vCPU-hours."]}}